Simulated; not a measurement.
{"formula": "Pd7Cu", "space_group": "Fm-3m", "property": "magnetic moments under pressure", "method": {"name": "r²SCAN, from cells of slightly less and more volume with the shape and atoms relaxed, at 0 K", "program": "dft", "known_error": "In our tests of r²SCAN on three strongly magnetic metals, the net moment's fall with pressure was within 12% of the measured one in two of them, but three times too small in YFe₂, and in 29 crystals whose d ln m/d ln V was 1 or more, another meta-GGA found no magnetic order in half, and typically differed by a factor of two in the rest."}, "caution": "The crystal's structure or ground state is in some doubt; see the notes after the results.", "structure": {"cell": {"a": 7.752}, "sites": [["Pd", "4a", 0, 0, 0], ["Pd", "24d", 0, 0.25, 0.25], ["Cu", "4b", 0.5, 0.5, 0.5]], "relaxed_in": "r²SCAN", "starting_structure": "a calculated one from the Alexandria database"}, "values": {"log_moment_slope_with_log_volume": 3.92, "hydrostatic_bulk_modulus_GPa": 180}, "ground_state": {"method": "r²SCAN", "program": "dft", "energy_above_hull_meV_per_atom": 0, "magnetic_order": "ferromagnetic", "kind_of_order_is_decided_in_this_method": false}, "notes_on_the_results": {"notes": ["With 2% less and more volume (steps of 0.02 in ln V), and the shape and atoms relaxed, in the same magnetic order, the pressure changes by +3.80 and −3.41 GPa, which is a bulk modulus of 180 GPa.", "The integral of the spin density's size, which is 0.25 μB per atom, changes by −8.34% when squeezed and by +7.33% when stretched, so d ln m/d ln V is 3.92. The net moment changes by −0.143 and +0.125 μB per formula unit.", "The remaining notes are on the crystal's structure and ground state.", "The magnetic order is undecided, since the lowest states are too close to rank with confidence. DFT often gives a metal weak moments that the real one lacks, so this one's may not be real."]}, "run_times": {"this_property": ["r²SCAN relaxation in a fixed cell, 3 runs (8 atoms, 9×9×9 k-mesh, spin-polarised, 1 step): 7 to 10 s each on 16 vCPUs (AMD EPYC), summing to 25 s."]}}